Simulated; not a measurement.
{"formula": "Ba4AcIr3O12", "space_group": "C2/m", "property": "electric field gradients and quadrupole couplings", "method": {"name": "r²SCAN", "program": "dft", "known_error": "These runs use the DFT code's usual PAW data, as the ground state did."}, "notes": ["The gradients are for atoms at rest. Vzz is the tensor's principal value of largest size. A coupling is the size of eQVzz/h, for the isotope's tabulated quadrupole moment Q (Stone, IAEA, INDC(NDS)-0833, 2021). A site's number counts its element's sites in the structure's order.", "Spin–orbit coupling is left out, which can move the gradients at and beside Ir. In our tests it moved some heavy elements' by next to nothing, and Bi's in Bi₂Se₃ by over half.", "We haven't compared a gradient at Ac with measurement, so the known error doesn't cover it.", "The gradients are those of the magnetic state, whose order, uneven filling of the orbitals or slight distortion can give a site a gradient or an asymmetry that the structure's symmetry forbids. Where it makes a site's atoms differ, the largest is given. An NQR line leaves out the hyperfine field of that order, which would split it.", "The gradient at Ir depends on how its open d shell is filled, which spin–orbit coupling, left out here, can change. In our tests on four salts of Fe with nearly degenerate d orbitals, the splittings were mostly 1.6 to 3 times too large.", "The remaining notes are on the crystal's structure and ground state.", "The magnetic orders were compared without spin–orbit coupling, which is strong on Ir, and can change which is lowest.", "r²SCAN can choose the wrong magnetic order, or give one to a crystal that really has none."], "caution": "Some of these results are doubtful; see the notes after them.", "values": {"sites": {"Ba1": {"Vzz_1e21_V_per_m2": -6.73, "asymmetry": 0.84, "isotope": "137Ba", "quadrupole_coupling_size_MHz": 38.4, "highest_NQR_line_MHz": 21.4}, "Ba2": {"Vzz_1e21_V_per_m2": 6.78, "asymmetry": 0.31, "isotope": "137Ba", "quadrupole_coupling_size_MHz": 38.7, "highest_NQR_line_MHz": 19.7}, "Ac": {"Vzz_1e21_V_per_m2": -34.4, "asymmetry": 0.25}, "Ir1": {"Vzz_1e21_V_per_m2": 29.3, "asymmetry": 0.12, "Vzz_axis": "at 52° to its shortest bond (to O)", "isotope": "191Ir", "quadrupole_coupling_size_MHz": 579, "highest_NQR_line_MHz": 290}, "Ir2": {"Vzz_1e21_V_per_m2": -21.8, "asymmetry": 0.56, "Vzz_axis": "at 64° to its shortest bond (to O)", "isotope": "191Ir", "quadrupole_coupling_size_MHz": 431, "highest_NQR_line_MHz": 226}, "O1": {"Vzz_1e21_V_per_m2": 6.79, "asymmetry": 0.74, "isotope": "17O", "quadrupole_coupling_size_MHz": 4.2, "highest_NQR_line_MHz": 1.16}, "O2": {"Vzz_1e21_V_per_m2": -7.52, "asymmetry": 0.24, "isotope": "17O", "quadrupole_coupling_size_MHz": 4.65, "highest_NQR_line_MHz": 1.38}, "O3": {"Vzz_1e21_V_per_m2": 8.85, "asymmetry": 0.18, "isotope": "17O", "quadrupole_coupling_size_MHz": 5.48, "highest_NQR_line_MHz": 1.63}, "O4": {"Vzz_1e21_V_per_m2": -9.83, "asymmetry": 0.17, "isotope": "17O", "quadrupole_coupling_size_MHz": 6.09, "highest_NQR_line_MHz": 1.81}}}, "structure": {"cell": {"a": 10.222, "b": 6.006, "c": 10.959, "beta": 110.7}, "sites": [["Ba", "4i", 0.1304, 0, 0.3917], ["Ba", "4i", 0.2667, 0, 0.823], ["Ac", "2a", 0, 0, 0], ["Ir", "2d", 0, 0.5, 0.5], ["Ir", "4i", 0.4346, 0, 0.2541], ["O", "4i", 0.2519, 0, 0.1236], ["O", "4i", 0.3728, 0, 0.6051], ["O", "8j", 0.0064, 0.2636, 0.8371], ["O", "8j", 0.1121, 0.264, 0.6282]], "relaxed_in": "r²SCAN", "starting_structure": "a guess, made by putting other elements into another crystal's structure, and relaxing or resizing it with learned potentials"}, "ground_state": {"method": "r²SCAN", "program": "dft", "energy_above_hull_meV_per_atom": 1, "magnetic_order": "antiferromagnetic"}, "notes_on_the_results": {"notes": ["By Löwdin's projections in the DFT code, Ir1's d orbitals hold 7.10 electrons, and dxy + dx²−y² − (dxz + dyz)/2 − dz² is +0.45, with z along the axis of Vzz; Ir2's d orbitals hold 6.91 electrons, and dxy + dx²−y² − (dxz + dyz)/2 − dz² is −0.32, with z along the axis of Vzz. These counts move charge from anions to cations, so they compare only between sites with like neighbours, and to about 0.03 electron. A positive imbalance makes Vzz more positive, but uneven p orbitals, which aren't counted, often outweigh it.", "The gradient at Ir1 and Ir2 is less sure than the known error says.", "Where the asymmetry is near 1, Vzz's sign and axis say little.", "The remaining notes are on the crystal's structure and ground state.", "Without a U, the gap in r²SCAN of a compound with moments on an open d shell can be several times too narrow.", "We don't give the band gap with spin–orbit coupling, which is in doubt."]}, "run_times": {"this_property": ["r²SCAN single point with electric field gradients (20 atoms, 288 k-points, spin-polarised): 2.3 min on 16 vCPUs (Intel Xeon).", "r²SCAN single point (20 atoms, 288 k-points, spin-polarised): 3.6 min on 16 vCPUs (Intel Xeon).", "Together these used 95 vCPU-minutes."]}}